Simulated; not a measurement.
{"formula": "Rb3LiCu2Br8", "space_group": "C2/m", "property": "magnetic ground state among collinear orders", "method": {"name": "r²SCAN+U+rVV10 (U = 3 eV on Cu)", "program": "dft", "known_error": "It can choose the wrong order, or give one to a crystal that really has none, and on three antiferromagnets of divalent Cu in our tests, r²SCAN with a U made the strongest coupling 1.3 to 1.9 times the measured one. Its competing phases and elements may have used any of our builds. Put on one zero, their energies agreed within 0.13 meV per atom in nine of ten, but about one magnetic run in fifty ended in another state."}, "notes": ["The moments are spins alone, and a site's is that within a sphere whose radius is about 0.4 of its atom's shortest bond.", "A label such as Br2 counts that element's sites, in the structure's order.", "In our tests on five chlorides and bromides, the gap in r²SCAN with a U was up to 1.5 eV too narrow."], "caution": "Some of these results are doubtful; see the notes after them.", "values": {"magnetic_order": "antiferromagnetic", "kind_of_order_is_decided_in_this_method": true, "net_moment_μB_per_formula_unit": 0.0, "site_moments_μB": {"Cu": [0.47, -0.47], "Br2": [0.08, -0.08], "Br3": [0.09, -0.09]}, "list_of_orders": [{"order": "the ground state's order (spins opposed in half of the Cu–Cu pairs at 5.67 Å, all at 5.76 Å, half at 7.02 Å and none at 7.10 Å)", "energy_meV_per_magnetic_atom": -4.4}, {"order": "spins opposed in half of the Cu–Cu pairs at 5.67 Å, none at 5.76 Å, half at 7.02 Å and none at 7.10 Å", "energy_meV_per_magnetic_atom": -4.3}, {"order": "spins opposed in half of the Cu–Cu pairs at 5.67 Å, all at 5.76 Å, half at 7.02 Å and all at 7.10 Å", "energy_meV_per_magnetic_atom": -4.2}, {"order": "spins opposed in half of the Cu–Cu pairs at 5.67 Å, none at 5.76 Å, half at 7.02 Å and all at 7.10 Å", "energy_meV_per_magnetic_atom": -4.2}, {"order": "parallel spins", "energy_meV_per_magnetic_atom": 0}, {"order": "spins opposed in all of the Cu–Cu pairs at 5.67 Å, all at 5.76 Å, none at 7.02 Å and none at 7.10 Å", "energy_meV_per_magnetic_atom": 0.9}]}, "structure": {"cell": {"a": 12.757, "b": 7.28, "c": 9.454, "beta": 90.08}, "sites": [["Rb", "2a", 0, 0, 0], ["Rb", "4i", 0.3348, 0, 0.3816], ["Li", "2c", 0, 0, 0.5], ["Cu", "4i", 0.331, 0, 0.7979], ["Br", "4i", 0.1612, 0, 0.661], ["Br", "4i", 0.2907, 0, 0.0359], ["Br", "8j", 0.0756, 0.2552, 0.3052]], "relaxed_in": "r²SCAN+U+rVV10 (U = 3 eV on Cu)", "starting_structure": "a calculated one from the Alexandria database"}, "ground_state": {"method": "r²SCAN+U+rVV10", "program": "dft", "energy_above_hull_meV_per_atom": 61}, "notes_on_the_results": {"notes": ["By their coarse meshes of k-points, the list's energies can be several meV off.", "The crystal's relaxation began in space group P-3m1 with 14 atoms in the primitive cell, and didn't keep that symmetry.", "Spins are opposed in half of the Cu–Cu pairs at 5.67 Å and in all at 5.76 Å. The spins form (111) layers 1.4 to 3.9 Å apart, two up and two down.", "This is the lowest state found from 13 collinear starts. The list's distances and energies, per Cu, are from rougher runs with fewer k-points, on the structure relaxed from parallel spins. With the full k-points, and relaxed only where that promised a gain, this state lies 4.2 meV per Cu below parallel spins. Relaxing this order promised next to no gain, so its structure is the one to which the parallel start relaxed. The list leaves out further states, from +0.4 up.", "The electrons with a U may settle in several states, and this is the lowest that a search found in this cell."]}}